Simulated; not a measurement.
{"material": "amorphous SiO₂/largely crystalline HfO₂ with an oxide layer of 50% Be and 50% La, at 3.6×10¹⁴ cations/cm²", "family": "thinner and thicker dipole layers between amorphous silica and largely crystalline hafnia", "design": {"dopant": "La", "codopant": "Be", "share": 50, "cations": 4}, "added_cations_1e14_per_cm2": {"Be": 1.81, "La": 1.81}, "method": "Learned potentials made this structure. NEP89 quenched the two films, and PET-MAD relaxed them, and then, with every mass set to 25 u, melted the middle of the stack at 5000 K, held it at 3200 K for 4.5 ps, cooled it to 1400 K in 9 ps and then to 100 K, and relaxed it. r²SCAN at 500 eV (PAW, Γ point, dipole correction) then relaxed it for up to 12 steps, towards 0.12 eV/Å. Atoms tagged 0 stayed where the potentials put them, and those tagged 2 moved as one body. The undoped stacks' and crystalline oxides' values were calculated beforehand in the DFT code, with the same PAW files. A threshold shift is the vacuum step of a blank, which is the same stack with a layer of HfO₂, less this stack's. The blank's layer has as many cations as this one. What HSE06 adds to the blank is taken from a blank with eight. No cell was tested for whether bonds still join the silica to the hafnia.", "check_against_measurements": "At this dose the method failed its check. With La, Al and Y, mean shifts from the blank were 0.165 V off, where predicting no shift gives 0.166, though the three came out in the measured order. From the stack with no layer, which wasn't the check's zero, they were 0.05 V off. The measured values were interpolated or scaled from other doses, and the other elements and quantities are unchecked at this one. No measured shift was compared for Be. Measured with La alone, in other stacks: −55 mV for each 10¹⁴/cm² (Suarez-Segovia et al., IEEE Electron Device Letters), and −0.35 V from a cap of unknown dose (Sato et al., VLSI Symposium 2008).", "limits": "There is no silicon channel, gate metal or fixed charge, and the layer was put at the interface by hand. The potentials have no explicit long-range electrostatics. PET-MAD's energies favour large dipoles more than r²SCAN's do, so it probably exaggerates differences between layers. The slab's free faces can set its gap. The melt's height is fixed by an assumed volume for each oxide, which the added thickness mostly repeats.", "note": "This is one small glass. Its step scatters from glass to glass by 0.6 to 1.2 V, depending on the layer, so only the mean of many is a prediction. A state's shares are as the DFT code divides it among the atoms, and another division would give other shares.", "zero_of_the_shifts": "The blank only adds HfO₂ to HfO₂, which should shift nothing, yet its vacuum step lies 0.21 ± 0.05 V from that of the stack with no layer, for an unknown cause. So the zero of these shifts is unsure by about that much, and those from the blank were mostly more negative than the measured ones.", "threshold_shift_of_all_cells_V": {"mean": -0.301, "standard_error": 0.077, "cells": 127, "mean_from_the_stack_with_no_layer": -0.089}, "r2SCAN": {"vacuum_step_hafnia_less_silica_eV": -0.592, "slab_gap_eV": 4.403, "highest_filled_state_shares": {"Si": 0.0, "O": 0.95, "Hf": 0.04, "Be": 0.01, "La": 0.01}, "lowest_empty_state_shares": {"Si": 0.07, "O": 0.52, "Hf": 0.24, "Be": 0.0, "La": 0.16}, "threshold_shift_V": -0.94, "largest_force_left_eV_per_angstrom": 0.065, "dopants": {"Be": {"effective_coordination_number": 3.37, "oxygen_bond_angstrom": 1.585, "share_of_its_oxygens_on_Si": 0.0, "share_of_its_oxygens_on_Hf": 1.0}, "La": {"effective_coordination_number": 5.47, "oxygen_bond_angstrom": 2.451, "share_of_its_oxygens_on_Si": 0.5, "share_of_its_oxygens_on_Hf": 0.67}}, "Si_O_Si_bridges": 45, "oxygens_on_one_Si": 6, "O_O_bonds": 0}, "structure_from_the_learned_potentials": {"cell_angstrom": [10.5, 10.5, 27.0], "elements": "Si O O Si O O O O O O O O O O Si O O O O Si O Si O Si O O O Si O O Si O Si Si O O O O O Si O O Si Si Si Si Si O O O O O O Si Si O O O Si Si Si Si O O O O O O Si Si O O O O Hf O O Hf Hf O O Hf O O O O O Hf Hf O O Hf Hf O O Hf O O O O O Hf O O O Hf Hf Hf O O Hf O O O Hf O O O O O O O O Hf O Hf Hf Hf Hf O O O O O O O O Hf Hf Hf Hf O O O O O Be O Be La O La O", "tags": "100111110011010010000000101011011001100100010100000110010011110011111001221221222221111112221121211121212221121212221122112211212111221212221111111111111", "positions_angstrom": [[5.764, 5.27, 9.669], [6.033, 1.217, 6.109], [3.886, 8.082, 8.425], [1.865, 5.932, 12.954], [0.774, 1.535, 11.903], [10.206, 7.369, 11.279], [1.344, 9.708, 11.06], [6.739, 3.988, 9.828], [4.447, 2.524, 7.835], [1.002, 2.716, 5.072], [5.83, 4.219, 13.053], [8.184, 2.3, 11.333], [8.086, 0.843, 7.794], [1.501, 7.672, 9.52], [3.244, 1.565, 8.365], [6.092, 9.52, 7.641], [0.738, 5.138, 12.083], [9.304, 9.105, 7.844], [6.905, 5.936, 5.837], [1.547, 9.244, 5.676], [5.449, 5.414, 8.088], [9.769, 4.477, 8.304], [0.288, 3.91, 7.204], [2.596, 6.413, 5.799], [6.27, 0.699, 11.815], [10.462, 9.365, 5.396], [8.167, 10.311, 10.124], [6.982, 0.121, 6.811], [3.204, 5.034, 12.969], [4.542, 4.953, 10.698], [2.14, 1.703, 5.687], [8.824, 4.788, 11.294], [6.556, 7.154, 11.835], [4.805, 9.402, 8.612], [7.857, 9.764, 5.743], [9.081, 3.266, 9.094], [4.17, 9.686, 12.761], [8.753, 5.523, 7.614], [1.642, 5.239, 5.201], [4.7, 5.106, 12.349], [5.622, 3.816, 5.936], [9.032, 7.354, 5.78], [8.516, 5.862, 6.05], [7.841, 0.72, 11.451], [4.952, 2.414, 6.285], [1.138, 0.772, 10.51], [9.152, 8.893, 6.208], [4.192, 6.049, 5.779], [2.104, 0.169, 5.135], [2.278, 7.878, 5.094], [9.487, 4.816, 5.189], [2.452, 1.514, 9.83], [2.175, 7.377, 12.09], [5.515, 5.344, 6.452], [2.284, 7.912, 8.176], [5.056, 9.55, 10.186], [2.138, 6.531, 7.354], [2.01, 1.713, 7.323], [9.072, 10.469, 8.776], [1.201, 8.113, 11.008], [10.172, 5.684, 11.003], [8.164, 3.571, 10.387], [3.814, 0.082, 8.203], [1.738, 9.137, 7.279], [0.032, 5.358, 9.469], [10.475, 0.612, 9.338], [6.526, 6.592, 10.287], [5.186, 6.675, 12.562], [5.382, 9.824, 11.762], [0.465, 4.179, 5.614], [3.65, 2.209, 5.337], [7.885, 6.763, 12.663], [7.313, 10.02, 21.862], [2.065, 3.009, 21.879], [2.454, 8.224, 17.744], [2.065, 10.013, 21.867], [4.508, 6.506, 21.928], [10.457, 6.5, 16.34], [5.937, 3.009, 20.388], [9.752, 3.013, 21.925], [7.312, 3.016, 21.855], [0.692, 10.014, 20.395], [9.754, 6.516, 21.919], [9.032, 4.744, 16.053], [6.657, 8.758, 11.959], [6.269, 1.708, 16.094], [9.216, 0.953, 16.886], [7.406, 1.331, 17.689], [7.727, 4.869, 17.755], [2.065, 6.516, 21.878], [4.508, 3.004, 21.923], [0.694, 3.015, 20.404], [2.352, 4.721, 17.751], [8.63, 3.086, 17.903], [10.078, 4.764, 20.11], [5.086, 3.184, 16.591], [2.101, 8.261, 19.915], [0.646, 10.105, 18.218], [6.726, 7.638, 16.137], [3.815, 7.962, 16.018], [7.349, 8.263, 19.91], [7.51, 8.163, 17.901], [10.076, 8.265, 20.104], [0.27, 9.57, 13.822], [2.104, 4.766, 19.922], [8.607, 8.264, 21.492], [3.357, 1.256, 21.5], [2.027, 1.141, 17.65], [0.977, 4.665, 16.311], [7.351, 4.771, 19.906], [10.469, 1.079, 13.679], [4.508, 10.006, 21.926], [8.865, 6.517, 17.842], [9.754, 10.014, 21.918], [8.604, 1.264, 21.489], [7.348, 1.264, 19.904], [3.843, 4.838, 16.23], [6.22, 6.453, 18.308], [10.076, 1.267, 20.105], [4.821, 1.257, 20.104], [1.09, 1.447, 15.746], [0.893, 2.945, 18.217], [4.826, 4.76, 20.113], [3.357, 8.256, 21.501], [6.115, 3.118, 18.273], [4.986, 6.496, 16.621], [8.604, 4.764, 21.492], [8.966, 8.585, 13.278], [5.939, 10.01, 20.393], [3.38, 2.723, 17.553], [9.176, 7.224, 14.843], [1.028, 6.446, 18.212], [2.101, 1.269, 19.916], [4.825, 8.258, 20.11], [1.154, 8.174, 16.271], [7.314, 6.515, 21.871], [3.556, 6.494, 18.098], [0.695, 6.514, 20.401], [5.943, 6.51, 20.398], [3.36, 4.757, 21.506], [10.123, 2.95, 16.464], [7.824, 9.371, 14.488], [6.611, 10.009, 18.227], [3.205, 10.093, 17.569], [9.491, 2.645, 14.441], [6.388, 4.797, 16.155], [9.896, 10.094, 17.242], [8.995, 8.9, 16.85], [8.082, 8.292, 15.529], [2.557, 8.761, 14.287], [1.39, 6.511, 14.343], [7.918, 4.707, 14.033], [8.903, 0.203, 12.561]]}, "structure_after_r2SCAN": {"cell_angstrom": [10.5, 10.5, 27.0], "elements": "Si O O Si O O O O O O O O O O Si O O O O Si O Si O Si O O O Si O O Si O Si Si O O O O O Si O O Si Si Si Si Si O O O O O O Si Si O O O Si Si Si Si O O O O O O Si Si O O O O Hf O O Hf Hf O O Hf O O O O O Hf Hf O O Hf Hf O O Hf O O O O O Hf O O O Hf Hf Hf O O Hf O O O Hf O O O O O O O O Hf O Hf Hf Hf Hf O O O O O O O O Hf Hf Hf Hf O O O O O Be O Be La O La O", "tags": "100111110011010010000000101011011001100100010100000110010011110011111001221221222221111112221121211121212221121212221122112211212111221212221111111111111", "positions_angstrom": [[5.74, 5.191, 9.65], [6.033, 1.217, 6.109], [3.886, 8.082, 8.425], [1.822, 5.828, 12.907], [0.804, 1.464, 11.898], [10.168, 7.333, 11.232], [1.37, 9.659, 10.997], [6.695, 3.889, 9.786], [4.447, 2.524, 7.835], [1.002, 2.716, 5.072], [5.765, 4.09, 12.949], [8.178, 2.23, 11.282], [8.086, 0.843, 7.794], [1.492, 7.626, 9.504], [3.244, 1.565, 8.365], [6.092, 9.52, 7.641], [0.641, 5.078, 12.075], [9.304, 9.105, 7.844], [6.905, 5.936, 5.837], [1.547, 9.244, 5.676], [5.449, 5.414, 8.088], [9.769, 4.477, 8.304], [0.288, 3.91, 7.204], [2.596, 6.413, 5.799], [6.285, 0.628, 11.855], [10.462, 9.365, 5.396], [8.136, 10.26, 10.093], [6.982, 0.121, 6.811], [3.137, 4.903, 12.86], [4.484, 4.867, 10.623], [2.14, 1.703, 5.687], [8.771, 4.732, 11.215], [6.504, 7.054, 11.815], [4.805, 9.402, 8.612], [7.857, 9.764, 5.743], [9.066, 3.24, 9.038], [4.158, 9.628, 12.737], [8.753, 5.523, 7.614], [1.642, 5.239, 5.201], [4.641, 4.994, 12.27], [5.622, 3.816, 5.936], [9.032, 7.354, 5.78], [8.516, 5.862, 6.05], [7.84, 0.65, 11.44], [4.952, 2.414, 6.285], [1.152, 0.735, 10.494], [9.152, 8.893, 6.208], [4.192, 6.049, 5.779], [2.104, 0.169, 5.135], [2.278, 7.878, 5.094], [9.487, 4.816, 5.189], [2.452, 1.507, 9.82], [2.124, 7.286, 12.063], [5.515, 5.344, 6.452], [2.284, 7.912, 8.176], [5.064, 9.558, 10.175], [2.138, 6.531, 7.354], [2.01, 1.713, 7.323], [9.065, 10.458, 8.776], [1.179, 8.069, 10.988], [10.112, 5.647, 10.979], [8.135, 3.497, 10.327], [3.814, 0.082, 8.203], [1.738, 9.137, 7.279], [0.039, 5.331, 9.463], [10.46, 0.6, 9.347], [6.491, 6.504, 10.269], [5.125, 6.561, 12.521], [5.385, 9.766, 11.759], [0.465, 4.179, 5.614], [3.65, 2.209, 5.337], [7.836, 6.637, 12.606], [7.292, 9.748, 21.671], [2.044, 2.737, 21.688], [2.47, 7.944, 17.596], [2.044, 9.742, 21.676], [4.487, 6.234, 21.737], [10.458, 6.295, 16.184], [5.916, 2.738, 20.197], [9.731, 2.741, 21.734], [7.291, 2.745, 21.664], [0.671, 9.743, 20.204], [9.733, 6.245, 21.728], [9.019, 4.543, 15.904], [6.616, 8.655, 11.923], [6.259, 1.44, 15.879], [9.198, 0.709, 16.684], [7.378, 1.059, 17.482], [7.702, 4.631, 17.584], [2.044, 6.245, 21.687], [4.488, 2.732, 21.732], [0.673, 2.744, 20.213], [2.343, 4.44, 17.558], [8.586, 2.836, 17.714], [10.057, 4.492, 19.919], [5.066, 2.898, 16.383], [2.08, 7.99, 19.724], [0.602, 9.892, 18.049], [6.724, 7.345, 15.936], [3.805, 7.692, 15.871], [7.328, 7.992, 19.719], [7.468, 7.905, 17.716], [10.055, 7.994, 19.913], [0.279, 9.391, 13.687], [2.083, 4.495, 19.731], [8.586, 7.993, 21.301], [3.336, 0.985, 21.31], [1.999, 0.883, 17.492], [0.959, 4.416, 16.135], [7.33, 4.5, 19.715], [10.493, 0.92, 13.645], [4.487, 9.735, 21.735], [8.841, 6.272, 17.699], [9.733, 9.743, 21.727], [8.583, 0.992, 21.298], [7.327, 0.993, 19.713], [3.822, 4.56, 16.034], [6.191, 6.181, 18.115], [10.056, 0.996, 19.914], [4.8, 0.986, 19.913], [1.084, 1.205, 15.54], [0.87, 2.688, 18.031], [4.805, 4.489, 19.922], [3.336, 7.984, 21.31], [6.073, 2.828, 18.071], [4.968, 6.207, 16.426], [8.583, 4.492, 21.302], [8.954, 8.462, 13.177], [5.918, 9.738, 20.202], [3.354, 2.452, 17.358], [9.201, 7.05, 14.697], [1.031, 6.191, 18.025], [2.08, 0.997, 19.725], [4.804, 7.986, 19.919], [1.128, 8.0, 16.179], [7.293, 6.244, 21.68], [3.556, 6.194, 17.918], [0.674, 6.243, 20.21], [5.922, 6.239, 20.207], [3.339, 4.486, 21.315], [10.084, 2.748, 16.315], [7.808, 9.191, 14.407], [6.568, 9.749, 18.033], [3.174, 9.84, 17.348], [9.438, 2.464, 14.32], [6.372, 4.513, 15.967], [9.876, 9.853, 17.058], [8.967, 8.653, 16.717], [8.074, 8.045, 15.375], [2.557, 8.684, 14.254], [1.391, 6.354, 14.321], [7.888, 4.497, 13.899], [8.906, 0.086, 12.505]]}, "run_times": ["melt and quench of 2 cells with the learned potential PET-MAD, 64 runs (153 atoms): 1,815 to 4,744 s each on 4 vCPUs (AMD EPYC, Intel Xeon).", "r²SCAN relaxation, 127 runs (153 atoms): 96 to 649 s each on 16 vCPUs (AMD EPYC, Intel Xeon).", "HSE06 single point, 4 runs (153 atoms): 370 to 755 s each on 16 vCPUs (AMD EPYC, Intel Xeon)."]}